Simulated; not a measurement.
{"formula": "C8H12CoN2O4S", "space_group": "Pmc2_1", "property": "refractive index and optical absorption", "method": {"name": "r²SCAN+rVV10 by independent particles, moved to HSE06's gap, without excitons, local fields, phonons or spin–orbit coupling", "program": "dft", "known_error": "We have no test on magnets, and in our tests on 54 other crystals with direct gaps over 1.2 eV, it missed the refractive index measured below the gap by 3% on average."}, "notes": ["The onsets share the error of HSE06's gap. In our tests on 44 magnetic insulators of 3d metals, HSE06 missed the measured gap, mostly an edge of absorption, by 0.7 eV on average, and was usually too wide.", "The remaining notes are on the crystal's structure and ground state.", "Without a U, the gap in r²SCAN+rVV10 of a compound with moments on an open d shell can be several times too narrow.", "r²SCAN+rVV10 can choose the wrong magnetic order, or give one to a crystal that really has none."], "caution": "Some of these results are doubtful; see the notes after them.", "values": {"refractive_index_at_long_wavelengths": 1.63, "electronic_permittivity": 2.66, "refractive_index_at_589_nm": 1.65, "refractive_index_at_589_nm_by_polarisation": {"along a": 1.69, "along b": 1.62, "along c": 1.62}, "birefringence_at_long_wavelengths": 0.073, "birefringence_at_589_nm": 0.077, "abbe_number": 61, "onset_of_direct_absorption_at_1_per_μm_eV": 6.07, "onset_above_band_gap_eV": 1.37, "onset_of_direct_absorption_at_10_per_μm_eV": 7.54, "direct_absorption_at_589_nm_per_μm": 0, "efficiency_of_an_ideal_solar_cell_0.5_μm_thick_by_direct_absorption_percent": 0.0}, "structure": {"cell": {"a": 10.743, "b": 4.759, "c": 9.691}, "sites": [["N", "4c", 0.3452, 0.045, 0], ["H", "2a", 0, 0.1376, 0.359], ["H", "2a", 0, 0.3933, 0.7125], ["H", "4c", 0.1997, 0.4199, 0.127], ["H", "4c", 0.215, 0.219, 0.4065], ["H", "4c", 0.2448, 0.0963, 0.8196], ["H", "4c", 0.335, 0.0146, 0.6002], ["H", "4c", 0.3685, 0.2528, 0.0042], ["Co", "2b", 0.5, 0.151, 0.4141], ["C", "2a", 0, -0.0292, 0.4356], ["C", "2a", 0, 0.4443, 0.1338], ["C", "4c", 0.1133, 0.131, 0.9839], ["C", "4c", 0.1129, 0.3405, 0.0846], ["C", "4c", 0.2295, 0.0059, 0.9221], ["O", "2b", 0.5, 0.106, 0.7448], ["O", "2b", 0.5, 0.4644, 0.5735], ["O", "4c", 0.3892, 0.4549, 0.2903], ["S", "2b", 0.5, 0.4148, 0.7249]], "relaxed_in": "r²SCAN+rVV10", "starting_structure": "a measured one from the Crystallography Open Database"}, "ground_state": {"method": "r²SCAN+rVV10", "program": "dft", "energy_above_hull_meV_per_atom": 163, "magnetic_order": "ferromagnetic", "kind_of_order_is_decided_in_this_method": false}, "notes_on_the_results": {"notes": ["Every transition is moved up by 3.03 eV, which makes the least direct gap 4.70 eV, as in HSE06. That is also its band gap.", "The transition across r²SCAN+rVV10's least direct gap, at Γ, is forbidden or nearly so: its Kane energy 2|p|²/m is under 0.01 eV. No transition at that point up to 3.0 eV higher has a mean Kane energy of 1 eV.", "Direct absorption that is under 1 per μm, but can still matter in a thick piece, begins at the least direct gap of 4.70 eV.", "Some polarisation reaches 1 per μm at 6.02 eV, and at 6.18 eV all of them do, a spread of 0.16 eV. By axis, it is first reached at 6.18 eV along a, 6.18 eV along b and 6.02 eV along c. In between, the strongest absorption falls back to 1.5 per μm, at 6.18 eV.", "Up to 12 eV, the mean ε₂, smoothed, has peaks of 0.32 at 6.8 eV, 6.8 at 8.3 eV and 0.73 at 9.6 eV.", "The shift exceeds the gap that it corrects, so the strength of the absorption near the edge is uncertain. Where that absorption is strong, the index is uncertain too, even at long wavelengths. In a magnet one shift for all transitions is crude, and those within an ion's own shell, which colour many such crystals, are missing.", "The remaining notes are on the crystal's structure and ground state.", "The magnetic order is undecided, since the lowest states are too close to rank with confidence."]}, "run_times": {"this_property": ["HSE06 single point with band energies (56 atoms, 20 k-points, bands at 6 k-points, spin-polarised): 2.3 min on 16 vCPUs (AMD EPYC).", "r²SCAN+rVV10 single point with independent-particle optics, 2 runs (56 atoms, 84 k-points, spin-polarised): 3.0 min (1 k-point for the optics, 81 empty bands) and 28 min (137 empty bands) on 16 vCPUs (AMD EPYC).", "Together these used 8.8 vCPU-hours."]}}